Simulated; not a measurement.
{"formula": "Sr2LuFeO6", "space_group": "Fm-3m", "property": "relaxed structure and formation energy", "method": {"name": "r²SCAN+U (U = 2.5 eV on Fe)", "program": "dft", "known_error": "On oxides and halides with a U in our tests, it missed measured formation enthalpies by 0.03 eV per atom and volumes by 1% on average. Its competing phases and elements may have used any of our builds. Put on one zero, their energies agreed within 0.13 meV per atom in nine of ten, but about one magnetic run in fifty ended in another state."}, "notes": ["A learned potential took the relaxation's first steps, and DFT finished it. No distortion of lower symmetry was looked for, except any that an order of spins or orbitals brings, so the crystal may be unstable against one.", "The hull is built from a list of measured and predicted phases of these elements, in the same method. Most of those were relaxed by a learned potential and then loosely by DFT, which in a few left the potential's cell as it was.", "The energies of the metals with a U, and of O₂, F₂ and Cl₂, each have a shift that is fitted to measured formation enthalpies.", "The formation energy is relative to fcc Sr (ferromagnetic in r²SCAN, unlike the real metal; the moments lower that metal by about 8 meV per Sr atom), hcp Lu (ferromagnetic in r²SCAN, unlike the real metal; the moments lower that metal by about 25 meV per Lu atom), Fe's fitted energy and O₂'s fitted energy.", "Our list of phases has no other structure of this formula, so none was compared.", "Its gap is called direct or indirect in the zone of the magnetic cell, which is twice as large as the crystal's primitive cell and folds its bands.", "In our tests on oxides, the gap in r²SCAN with a U missed measured ones by 0.5 eV on average, and was about as often too wide as too narrow.", "r²SCAN+U can choose the wrong magnetic order, or give one to a crystal that really has none."], "values": {"formation_energy_eV_per_atom": -2.725, "energy_above_hull_meV_per_atom": 33, "band_gap_eV": 1.44, "gap_is_direct": false, "least_direct_gap_eV": 1.52, "density_g_per_cm3": 6.6, "volume_Å3_per_atom": 12.64, "magnetic_order": "antiferromagnetic", "kind_of_order_is_decided_in_this_method": true, "net_moment_μB_per_formula_unit": 0.0, "dimensions_of_bonding": 3, "is_polar": false, "nearest_neighbours_Å": {"Fe–O": 1.85, "Lu–O": 2.13, "Sr–O": 2.82}, "neighbours": {"Sr": "12 O at 2.82 Å [SrO₁₂ cuboctahedron]", "Lu": "6 O at 2.13 Å [LuO₆ octahedron]", "Fe": "6 O at 1.85 Å [FeO₆ octahedron]", "O": "1 Fe at 1.85 Å, 1 Lu at 2.13 Å and 4 Sr at 2.82 Å"}, "shortest_distances_of_other_pairs_Å": {"Sr–Lu": 3.45, "Sr–Fe": 3.45, "Sr–Sr": 3.98, "Lu–Fe": 3.98}, "lowest_mixture_of_other_formulas": [{"formula": "Sr4Fe3O10", "space_group": "I4/mmm", "share_of_atoms": 0.425, "formation_energy_eV_per_atom": -2.356, "structure_is_from": "Alexandria"}, {"formula": "Lu2O3", "space_group": "Ia-3", "share_of_atoms": 0.25, "formation_energy_eV_per_atom": -3.949, "structure_is_from": "the Materials Project"}, {"formula": "Sr2FeO4", "space_group": "I4/mmm", "share_of_atoms": 0.175, "formation_energy_eV_per_atom": -2.517, "structure_is_from": "the Materials Project"}, {"formula": "SrO2", "space_group": "C2/c", "share_of_atoms": 0.15, "formation_energy_eV_per_atom": -2.196, "structure_is_from": "OQMD"}], "energy_above_that_mixture_meV_per_atom": 33}, "structure": {"cell": {"a": 7.967}, "sites": [["Sr", "8c", 0.25, 0.25, 0.25], ["Lu", "4a", 0, 0, 0], ["Fe", "4b", 0.5, 0.5, 0.5], ["O", "24e", 0.2673, 0, 0]], "relaxed_in": "r²SCAN+U (U = 2.5 eV on Fe)", "before_relaxation": {"source": "a calculated one from the Alexandria database", "space_group": "Fm-3m", "cell": {"a": 8.045}, "sites": [["Sr", "8c", 0.25, 0.25, 0.25], ["Lu", "4a", 0, 0, 0], ["Fe", "4b", 0.5, 0.5, 0.5], ["O", "24e", 0.2658, 0, 0]]}}, "notes_on_the_results": {"notes": ["Through its 12 O, Sr shares faces with 6 Sr, 4 Lu and 4 Fe, and corners with 12 Sr. Through its 6 O, Lu shares faces with 8 Sr, and corners with 6 Fe. Through its 6 O, Fe shares faces with 8 Sr, and corners with 6 Lu.", "The SrO₂ in the mixture lies 9 meV per atom below a measured form, which is in space group I4/mmm (COD 1010114).", "Occupations of the d shells' natural orbitals, out of 1 for each spin, with U = 2.5 eV on Fe: Fe, majority 0.99 × 3, 0.68 × 2 and minority 0.43 × 2, 0.21 × 3."]}, "run_times": {"relaxation_and_ground_state": ["The learned potential PET-OMat, first guess at the structure, which DFT may not use (10 atoms): 8 s on 4 vCPUs (Intel Xeon).", "r²SCAN+U single point, 12 runs (spin-polarised): from 8 s (10 atoms, 4×4×4 k-mesh) to 29 s (20 atoms, 64 k-points, light settings) on 4 vCPUs (Intel Xeon), summing to 2.9 min.", "r²SCAN+U single point (20 atoms, 256 k-points, spin-polarised): 17 s on 16 vCPUs (Intel Xeon).", "r²SCAN+U relaxation (10 atoms, 5×5×5 k-mesh, spin-polarised, 5 steps): 17 s on 4 vCPUs (Intel Xeon).", "r²SCAN+U single point (10 atoms, 4×4×4 k-mesh, light settings): 8 s on 4 vCPUs (Intel Xeon).", "r²SCAN+U single point (20 atoms, 196 k-points, spin-polarised): 68 s on 16 vCPUs (Intel Xeon).", "r²SCAN+U single point with band energies, 2 runs (20 atoms, 256 k-points, spin-polarised): 12 s (bands at 46 k-points) and 12 s (bands at 21 k-points) on 16 vCPUs.", "Together these used 43 vCPU-minutes."]}}